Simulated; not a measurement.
{"formula": "Ti2InC", "space_group": "P6_3/mmc", "property": "vacancy", "of": {"defect": "Ti vacancy", "charge": 0}, "method": {"name": "r²SCAN supercell, relaxed in a fixed cell", "program": "dft", "known_error": "In 25 pure metals the vacancy's energy was 0.3 eV from the measured one on average and up to 1.1 eV off; no alloy or metallic compound was checked, and of magnetic compounds only two oxides, whose O vacancies were 0.3 and 0.9 eV too high."}, "notes": ["It is in a supercell of 72 atoms that repeats every 9.4 Å.", "In the compound the chemical potential of Ti is at most its element's, and wherever it is lower, the vacancy costs less by as much."], "values": {"formation_energy_with_its_atom_put_in_its_element_eV": 5.06, "the_same_with_no_atom_moved_eV": 5.42, "element_as": "ω-Ti (space group P6/mmm, lower in r²SCAN than its usual form)", "change_of_net_moment_muB": 0.0}, "structure": {"cell": {"a": 3.132, "c": 14.138}, "sites": [["Ti", "4f", "1/3", "2/3", 0.5785], ["In", "2c", "1/3", "2/3", 0.25], ["C", "2a", 0, 0, 0]], "relaxed_in": "r²SCAN", "starting_structure": "a calculated one from the Materials Project"}, "ground_state": {"method": "r²SCAN", "program": "dft", "energy_above_hull_meV_per_atom": 0, "magnetic_order": "none"}, "notes_on_the_results": {"notes": ["Relaxing moves the nearest atoms: 3 C by 0.10 Å outwards.", "A learned potential (PET-OMat) gave DFT its first guess, and found no other low minimum by pushing the atoms around this vacancy."]}, "run_times": {"this_property": ["The learned potential PET-OMat, relaxations of a supercell with a vacancy (71 atoms, 1 defect position): 32 s on 16 vCPUs (AMD EPYC).", "r²SCAN relaxation in a fixed cell, 2 runs (18 k-points, 4 steps): 30 s (72 atoms) and 48 s (71 atoms) on 16 vCPUs (AMD EPYC).", "r²SCAN single point, 4 runs (71 atoms): from 27 s (18 k-points) to 1.7 min (144 k-points) on 16 vCPUs (AMD EPYC), summing to 4.0 min.", "r²SCAN single point, 2 runs (8 atoms): 6 s (162 k-points) and 13 s (1,296 k-points) on 4 vCPUs (AMD EPYC).", "Together these used 95 vCPU-minutes.", "Its runs, timed or not, include those on the perfect crystal, but not any shared ones behind its element's energy."]}}